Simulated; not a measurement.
{"formula": "Mn3O4", "space_group": "I4_1/amd", "property": "relaxed structure and ground state", "method": {"name": "r²SCAN+D3", "program": "dft", "in_general": "The crystal is relaxed with density functional theory in a plane-wave PAW code, using r²SCAN+D3, with spin. That is r²SCAN, a meta-GGA functional, with the D3(BJ) correction for dispersion forces. DFT starts from a learned potential's guess (PET-MAD or PET-OMat) where that lies near the starting structure, and from the starting structure too where the guess goes far. A few collinear magnetic orders are tried wherever a moment survives, and the relaxation keeps the starting symmetry unless such an order lowers it. All this is at 0 K, for perfectly ordered crystals, without zero-point energy, spin–orbit coupling or a Hubbard U. D3 adds an attraction between pairs of atoms, whose strength goes by their elements and their numbers of neighbours. It is used with Becke–Johnson damping and without its three-body term. D4 has one, but its pair terms differ too, since they depend on charges and have other fitted numbers. In the binding between layers, chains or molecules, that difference outweighed the triples in about half of 38 crystals that we compared. For some elements the pairs' strength can change abruptly with the number of neighbours, which put steps of up to 75 meV per atom in the energies of their measured crystals as we scaled the cells. Such steps turned up with Cr, Mn, Fe, Co, Ni, Ge, Mo, Tc, Ru, Pd, In, Sn, W, Re, Tl and Pb, though seldom with some of them."}, "notes": ["The dispersion term of r²SCAN+D3 can change abruptly with an atom's number of neighbours. As we scaled measured crystals' cells, this put steps of up to 75 meV per atom in the energies of some with Mn. We didn't check this crystal or its elements' references for such a step. One could make its cell and energy wrong."], "caution": "Some of these results are doubtful; see the notes after them.", "structure": {"origin_choice": 2, "cell": {"a": 5.733, "c": 9.385}, "sites": [["Mn", "4a", 0, 0.75, 0.125], ["Mn", "8d", 0, 0, 0.5], ["O", "16h", 0, 0.0264, 0.2573]], "relaxed_in": "r²SCAN+D3", "starting_structure": "a measured one from the Crystallography Open Database", "before_relaxation": {"space_group": "I4_1/amd", "origin_choice": 2, "cell": {"a": 5.769, "c": 9.46}, "sites": [["Mn", "4a", 0, 0.75, 0.125], ["Mn", "8d", 0, 0, 0.5], ["O", "16h", 0, 0.0277, 0.2592]]}}, "values": {"volume_Å3_per_atom": 11.01, "density_g_per_cm3": 4.93, "formation_energy_eV_per_atom": -2.117, "band_gap_eV": 1.14, "least_direct_gap_eV": 1.15, "magnetic_order": "antiferromagnetic", "net_spin_moment_μB_per_formula_unit": 0.0, "largest_atomic_spin_moment_μB": 3.9}, "measured": ["Measured at 295 K: a = 5.769 Å and c = 9.460 Å (Baron et al., American Mineralogist 83, 786, 1998; COD 9001963). The relaxed volume is 2.0% smaller. In the measured cell, the relaxed fractional coordinates put every atom within 0.02 Å of its measured place."], "notes_on_the_results": {"notes": ["Relaxed Mn₃O₄: space group I4_1/amd, 14 atoms in the primitive cell, 11.01 Å³ per atom, 4.93 g/cm³", "Neighbours: Mn1 has 4 O at 2.01 Å [MnO₄ tetrahedron, angles 104 to 112°]. Mn2 has 6 O (4 at 1.92 and 2 at 2.28 Å) [MnO₆ octahedron, uneven bonds, angles 84 to 96°]. O has 4 Mn (2 at 1.92, 1 at 2.01 and 1 at 2.28 Å). The shortest Mn–Mn distance is 2.87 Å.", "Formation energy: −2.117 eV per atom, from antiferromagnetic δ-Mn (space group Im-3m, not its usual form) and O₂ molecules.", "D3's coefficients for Mn aren't steady in this crystal. As its lengths go from 85% to 102%, their change moves D3's energy by 25 meV per atom, by the program s-dftd3. In our tests of HSE06+D3, crystals in which it moved by over 8 meV per atom typically came out 2% larger in volume than in r²SCAN+rVV10, and others 3% smaller. So this cell and its energy may be false.", "Magnetism: antiferromagnetic, with no net moment. Spins are opposed in all of the Mn2–Mn2 pairs at 2.87 Å and in half at 3.10 Å. The spins form (110) layers 1.0 Å apart, two up and two down. The moments within atomic spheres, whose radii are about 0.4 of each atom's shortest bond and so grow with it, are Mn1 ±3.90; Mn2 ±3.23; O ±0.06 and ±0.03 μB.", "This is the lowest state found from 14 collinear starts. On the structure relaxed from parallel spins, rougher runs with fewer k-points give the states these energies in meV per Mn, by the share of pairs that are opposed: this order (all of Mn2–Mn2 at 2.89 Å, half of Mn1–Mn2 at 3.44 Å and all of Mn1–Mn1 at 3.72 Å), −81; all of Mn2–Mn2 at 2.89 Å, half of Mn1–Mn2 at 3.44 Å and half of Mn1–Mn1 at 3.72 Å, −77; all of Mn2–Mn2 at 2.89 Å, half of Mn1–Mn2 at 3.44 Å and none of Mn1–Mn1 at 3.72 Å, −75; parallel, 0. With each relaxed and with the full k-points, this state lies 87 meV per Mn below parallel spins. The list leaves out further states, from −73 up.", "This order strains the crystal by up to 0.6% and shifts atoms by up to 0.03 Å, which is averaged out in the structure above. Before that averaging, Mn2 has 6 O (4 at 1.91 to 1.94 and 2 at 2.28 to 2.29 Å).", "Band gap (r²SCAN+D3): 1.14 eV, indirect, from a point near k = (0.38, 0.38, 0.57) to a point near k = (0.5, 0.5, 0.38). At their nearest, the two edges' k-points lie 0.19 Å⁻¹ apart. The least direct gap is 1.15 eV, at a point near k = (0.5, 0.5, 0.35). Here k is in the reciprocal axes of the conventional cell."], "on_the_method": {"caveats": ["D3's coefficients for Mn aren't steady in this crystal. As its lengths go from 85% to 102%, their change moves D3's energy by 25 meV per atom, by the program s-dftd3. In our tests of HSE06+D3, crystals in which it moved by over 8 meV per atom typically came out 2% larger in volume than in r²SCAN+rVV10, and others 3% smaller. So this cell and its energy may be false.", "D3's coefficients change steeply with this crystal's size, which may have given it a false cell, energy, modulus or magnetic order."]}}, "run_times": {"this_calculation": ["r²SCAN+D3 single point, 18 runs (spin-polarised): from 13 s (14 atoms, 72 k-points, light settings) to 2.2 min (14 atoms, 245 k-points) on 4 vCPUs (Intel Xeon), summing to 14 min.", "r²SCAN+D3 single point, 4 runs (spin-polarised): from 36 s (28 atoms, 54 k-points, light settings) to 74 s (28 atoms, 128 k-points) on 16 vCPUs (Intel Xeon), summing to 3.6 min.", "r²SCAN+D3 relaxation, 4 runs (spin-polarised): from 39 s (14 atoms, 5×5×5 k-mesh, 6 steps) to 3.0 min (28 atoms, 36 k-points, 7 steps) on 16 vCPUs (Intel Xeon), summing to 6.8 min.", "r²SCAN+D3 single point with band energies, 3 runs (14 atoms, 256 k-points, spin-polarised): from 91 s (bands at 55 k-points) to 2.6 min (bands at 137 k-points) on 16 vCPUs (Intel Xeon), summing to 5.9 min.", "s-dftd3, D3 dispersion energies at several volumes (14 atoms): 1 s on 4 vCPUs (AMD EPYC).", "Together these used 5.3 vCPU-hours."]}}